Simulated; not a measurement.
{"formula": "SrZn2Ga6", "space_group": "P4/mmm", "property": "plasma frequency and Fermi velocity", "method": {"name": "r²SCAN", "program": "The DFT code and BoltzTraP2 26.3.1", "known_error": "In our tests on 28 metals, its plasma frequencies missed the measured ones by 13% in the median and were mostly too high, most of all in the magnets Fe and FeSn, at 1.7 and 2.6 times the measured."}, "notes": ["BoltzTraP2 interpolated the bands from 1890 irreducible k-points. The sums over the Fermi surface are at 300 K, without spin–orbit coupling. The plasma frequency is Drude's, unscreened. All electrons are taken to have one mean free path λ, which isn't calculated. Correlations that make electrons heavier are left out."], "values": {"plasma_frequency_eV": 7.42, "rms_fermi_velocity_1e5_m_per_s": 11.7, "resistivity_times_mean_free_path_1e-16_ohm_m2": 11.1, "lowest_plasma_frequency_eV": 3.61, "highest_plasma_frequency_eV": 8.72, "resistivity_times_mean_free_path_along_best_axis_1e-16_ohm_m2": 8.34, "resistivity_times_mean_free_path_along_worst_axis_1e-16_ohm_m2": 33.1}, "structure": {"cell": {"a": 4.798, "c": 7.627}, "sites": [["Sr", "1a", 0, 0, 0], ["Zn", "2h", 0.5, 0.5, 0.1585], ["Ga", "1b", 0, 0, 0.5], ["Ga", "1d", 0.5, 0.5, 0.5], ["Ga", "4i", 0, 0.5, 0.317]], "relaxed_in": "r²SCAN", "starting_structure": "a calculated one from the Alexandria database"}, "ground_state": {"method": "r²SCAN", "program": "dft", "energy_above_hull_meV_per_atom": 125, "magnetic_order": "none"}, "notes_on_the_results": {"notes": ["The plasma frequency is 8.72 eV in the ab plane and 3.61 along c, with a root mean square of 7.42. On their own k-mesh, these sums have 0.30 states per eV and atom at the Fermi level.", "The resistivity times λ is 8.34 × 10⁻¹⁶ Ω m² in the ab plane and 33.1 along c, with a harmonic mean of 11.1."]}, "run_times": {"this_property": ["r²SCAN single point with band energies (9 atoms, 256 k-points, bands at 50 k-points): 19 s on 4 vCPUs (AMD EPYC).", "r²SCAN single point with band energies, 8 runs (9 atoms, 256 k-points): from 9 s (bands at 126 k-points) to 33 s (bands at 1,890 k-points) on 16 vCPUs (AMD EPYC), summing to 2.1 min.", "BoltzTraP2, band interpolation and Boltzmann transport, 5 runs (9 atoms, 5 bands): from 13 s (50 irreducible k-points) to 40 s (1,890 irreducible k-points) on 4 vCPUs (AMD EPYC), summing to 97 s.", "Together these used 42 vCPU-minutes."]}}